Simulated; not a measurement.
{"formula": "Sr2ScVO6", "space_group": "Fm-3m", "property": "electric field gradients and quadrupole couplings", "method": {"name": "r²SCAN", "program": "dft", "known_error": "In our tests on 74 crystals, 83 quadrupole couplings of various elements lay typically 10% from the measured ones, and within 25% four times in five, though small ones can be far off."}, "notes": ["The gradients are for atoms at rest. Vzz is the tensor's principal value of largest size. A coupling is the size of eQVzz/h, for the isotope's tabulated quadrupole moment Q (Stone, IAEA, INDC(NDS)-0833, 2021).", "The remaining notes are on the crystal's structure and ground state.", "The gap in r²SCAN is typically 20 to 30% too narrow, by our tests."], "values": {"sites": {"Sr": {"Vzz_1e21_V_per_m2": 0.0}, "Sc": {"Vzz_1e21_V_per_m2": 0.0}, "V": {"Vzz_1e21_V_per_m2": 0.0}, "O": {"Vzz_1e21_V_per_m2": 1.64, "asymmetry": 0.0, "Vzz_axis": "along ⟨100⟩ (along its bonds to Sc and V)", "isotope": "17O", "quadrupole_coupling_size_MHz": 1.02, "highest_NQR_line_MHz": 0.305}}}, "structure": {"cell": {"a": 7.877}, "sites": [["Sr", "8c", 0.25, 0.25, 0.25], ["Sc", "4a", 0, 0, 0], ["V", "4b", 0.5, 0.5, 0.5], ["O", "24e", 0.2624, 0, 0]], "relaxed_in": "r²SCAN", "starting_structure": "a calculated one from the Alexandria database"}, "ground_state": {"method": "r²SCAN", "program": "dft", "energy_above_hull_meV_per_atom": 66, "magnetic_order": "none"}, "notes_on_the_results": {"notes": ["Among the atoms of O, Vzz lies along 3 different directions.", "By Löwdin's projections, O's p orbital along the axis of Vzz holds 1.61 electrons, and the two across it 1.67 each on average. These counts move charge from anions to cations, so they compare only between sites with like neighbours, and to about 0.03 electron. In our tests an imbalance of under 0.2 electron followed the gradient poorly."]}, "run_times": {"this_property": ["r²SCAN single point with electric field gradients (10 atoms, 7×7×7 k-mesh): 5 s on 4 vCPUs (AMD EPYC).", "r²SCAN single point (10 atoms, 7×7×7 k-mesh): 6 s on 4 vCPUs (AMD EPYC).", "Together these used 44 vCPU-seconds."]}}